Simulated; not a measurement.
{"formula": "Ba3Mn2IrO9", "space_group": "R-3m", "property": "refractive index and optical absorption", "method": {"name": "r²SCAN+U by independent particles, moved to HSE06's gap, without excitons, local fields, phonons or spin–orbit coupling", "program": "dft", "known_error": "We have no test on magnets, and in our tests on 54 other crystals with direct gaps over 1.2 eV, it missed the refractive index measured below the gap by 3% on average."}, "notes": ["Spin–orbit coupling, which is left out, may change the gap and this spectrum.", "The onsets share the error of HSE06's gap. In our tests on 44 magnetic insulators of 3d metals, HSE06 missed the measured gap, mostly an edge of absorption, by 0.7 eV on average, and was usually too wide.", "The remaining notes are on the crystal's structure and ground state.", "The magnetic orders were compared without spin–orbit coupling, which is strong on Ir, and can change which is lowest.", "r²SCAN+U can choose the wrong magnetic order, or give one to a crystal that really has none."], "caution": "Some of these results are doubtful; see the notes after them.", "values": {"refractive_index_at_long_wavelengths": 2.39, "electronic_permittivity": 5.7, "refractive_index_at_589_nm": 2.75, "refractive_index_at_589_nm_by_polarisation": {"across c": 2.5, "along c": 3.19}, "birefringence_at_long_wavelengths": 0.345, "birefringence_at_589_nm": 0.948, "abbe_number": null, "onset_of_direct_absorption_at_1_per_μm_eV": 1.69, "onset_above_band_gap_eV": 0.17, "onset_of_direct_absorption_at_10_per_μm_eV": 2.17, "direct_absorption_at_589_nm_per_μm": 2.1, "efficiency_of_an_ideal_solar_cell_0.5_μm_thick_by_direct_absorption_percent": 24.4}, "structure": {"cell": {"a": 5.675, "c": 21.682}, "sites": [["Ba", "3a", 0, 0, 0], ["Ba", "6c", 0, 0, 0.2226], ["Mn", "6c", 0, 0, 0.3796], ["Ir", "3b", 0, 0, 0.5], ["O", "9e", 0.5, 0, 0], ["O", "18h", 0.15, 0.85, 0.5623]], "relaxed_in": "r²SCAN+U (U = 1.7 eV on Mn)", "starting_structure": "a calculated one from the Materials Project"}, "ground_state": {"method": "r²SCAN+U", "program": "dft", "energy_above_hull_meV_per_atom": 25, "magnetic_order": "antiferromagnetic"}, "notes_on_the_results": {"notes": ["Every transition is moved up by 1.31 eV, which makes the least direct gap 1.65 eV, as in HSE06. The band gap in HSE06 is 1.52 eV, and without phonons nothing is absorbed between the two.", "The transition across r²SCAN+U's least direct gap is forbidden or nearly so: its Kane energy 2|p|²/m is under 0.01 eV. No transition at that point up to 3.0 eV higher has a mean Kane energy of 1 eV.", "Some polarisation reaches 1 per μm at 1.68 eV, and at 2.03 eV all of them do, a spread of 0.35 eV. In between, the strongest absorption falls back to 1.1 per μm, at 1.95 eV.", "Up to 9 eV, the mean ε₂, smoothed, has 7 peaks, of which the lowest in energy and the most prominent are 2.2 at 2.2 eV, 4.6 at 4.2 eV, 4.6 at 5.0 eV and 5.1 at 7.4 eV.", "Light of 589 nm lies above the direct gap, so the index there is the real part of a complex one, which we haven't tested and which can change fast with the wavelength. The mean index doesn't rise from 656 nm to 486, where it is 2.49 and 2.47, so it has no Abbe number.", "Sunlight (AM1.5G) offers 28.4 mA/cm² above the band gap of 1.52 eV, of which a film 500 nm thick on a mirror, with no reflection at its front, absorbs 21.9 by direct transitions. With only the radiative loss of a perfect absorber with that gap, a film's efficiency would be 24.4%. That is as uncertain as the absorption near the edge.", "The shift exceeds the gap that it corrects, so the strength of the absorption near the edge is uncertain. Where that absorption is strong, the index is uncertain too, even at long wavelengths. In a magnet one shift for all transitions is crude, and those within an ion's own shell, which colour many such crystals, are missing. Its magnetic order, with its orbitals, has less symmetry than the given structure, and so adds to any difference between polarisations. Domains, or warmth, would average that part out. If p, d or f levels of Ir form a band edge, spin–orbit coupling mixes them, which can brighten a weak or forbidden transition, though not one that parity forbids, and can shrink the spread between polarisations.", "The order of its spins splits polarisations that the given structure makes alike, so the spread of the onsets is unsure, and the birefringence may owe something to that order.", "HSE06 can hold up moments and open a false gap in a compound of a 4d or 5d metal that is really a metal, as many ruthenates and molybdates are.", "The remaining notes are on the crystal's structure and ground state.", "In its magnetic order, a distortion strains the crystal by up to 0.8% and shifts atoms by up to 0.04 Å, which is averaged out in the structure that is given.", "The ground state's band edges weren't searched for again with spin–orbit coupling, so its gap with that may be too wide.", "The crystal has moments on Ir, which has no U, and in our tests on such compounds so narrow a gap in r²SCAN+U was typically a seventh of HSE06's."]}, "run_times": {"this_property": ["HSE06 single point with band energies (30 atoms, 24 k-points, bands at 5 k-points, spin-polarised): 96 s on 16 vCPUs (AMD EPYC).", "r²SCAN+U single point with independent-particle optics, 2 runs (30 atoms, 128 k-points, spin-polarised): 2.1 min (1 k-point for the optics, 95 empty bands) and 90 min (148 empty bands) on 16 vCPUs (AMD EPYC).", "Together these used 25 vCPU-hours."]}}